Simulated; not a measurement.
{"formula": "YAu", "space_group": "Pm-3m", "property": "phonon-limited electrical resistivity", "method": {"name": "Harmonic phonons and their coupling to the electrons by linear response in r²SCAN, without spin–orbit coupling, and then the Boltzmann equation, whose result our own script scales to the converged plasma energy", "program": "dft", "known_error": "In our tests it gave 0.35 to 1.6 times the measured resistivities of 37 compounds, and typically 0.85 times."}, "notes": ["The mesh of phonons stands for a supercell 15 Å wide. The electrons' smearing of 0.4 eV, with which the phonons were calculated, can hide a weak charge-density wave. For the sums over the Fermi surface, the phonons and their coupling were interpolated onto a much denser mesh.", "The wire is a square one along an edge of the cubic cell, whose walls scatter every electron diffusely. Wires in other directions may differ: in our two tests on cubic metals, they gave up to 7% more in NiAl, and about twice as much in ReO₃.", "Spin–orbit coupling is left out, which may matter with Au.", "In our tests on 20 superconductors, λ in r²SCAN was typically 1.5 times the value inferred from experiment.", "The remaining notes are on the crystal's structure and ground state.", "A real form can lie above another if it is made at high pressure or temperature. DFT can also misrank two forms, as r²SCAN puts rutile above anatase, and hcp Co above bcc."], "caution": "Some of these results are doubtful; see the notes after them.", "values": {"resistivity_300K_microohm_cm": 28, "resistivity_rise_300K_percent_per_K": 0.34, "resistivity_77K_microohm_cm": 6.5, "resistivity_of_8nm_wire_along_best_of_three_axes_300K_microohm_cm": 37, "current_weighted_mean_free_path_300K_nm": 4.7, "drude_lifetime_300K_fs": 5.8, "electronic_thermal_conductivity_by_wiedemann_franz_300K_W_per_m_K": 27, "plasma_energy_eV": 5.5, "root_mean_square_fermi_speed_1e6_m_per_s": 0.73, "states_of_both_spins_at_fermi_level_per_eV_per_atom": 0.51, "electron_phonon_coupling_lambda": 0.6, "transport_electron_phonon_coupling": 0.76, "phonon_energy_below_which_half_of_the_transport_coupling_lies_meV": 4.8, "phonon_energy_below_which_half_of_the_resistivity_at_77K_lies_meV": 4.7}, "structure": {"cell": {"a": 3.585}, "sites": [["Y", "1a", 0, 0, 0], ["Au", "1b", 0.5, 0.5, 0.5]], "relaxed_in": "r²SCAN", "starting_structure": "a measured one from the Crystallography Open Database"}, "ground_state": {"method": "r²SCAN", "program": "dft", "energy_above_hull_meV_per_atom": 41, "magnetic_order": "none"}, "notes_on_the_results": {"notes": ["A separate calculation in PBEsol, with spin–orbit coupling, found an imaginary harmonic phonon, of 2.2i meV. So the crystal may distort, or its softest phonons may depend much on the method or the meshes, and these values may be well off.", "In μΩ cm, the resistivity is 1207 times the transport coupling, λ_tr, over the square of the plasma energy in eV, times 0.99 for how fully 300 K excites the phonons, and times 0.93 for the rest: the current favours the states that scatter least, and the bands change within kT of the Fermi level. The rise with temperature and the value at 77 K are by Ziman's formula, which at 77 K lay 10 to 80% above the full Boltzmann equation in our tests.", "The mean free path isn't scaled to the converged plasma energy, and its convergence with the mesh for the Fermi surface wasn't checked. With an eighth of the points on the mesh for the Fermi surface, the resistivity comes out within 1%, and the wire's differs by under 1%. The full mesh's density of states is within 3% of the converged one. The phonons' own mesh wasn't refined. At q = (0.5, 0, 0) and q = (0.5, 0.5, 0) in the reciprocal axes of the cell that is given, where a distortion would double the primitive cell, the phonons are merely interpolated, so an instability there could be missed.", "The remaining notes are on the crystal's structure and ground state.", "The crystal lies 41 meV per atom above another structure of this formula, one from the Materials Project in space group Cmcm."]}, "run_times": {"this_property": ["r²SCAN single point (2 atoms, 256 k-points): 3 s on 4 vCPUs (Intel Xeon).", "r²SCAN relaxation, 2 runs (2 atoms): 7 s (2,048 k-points, 3 steps) and 9 s (4,394 k-points, 2 steps) on 4 vCPUs (Intel Xeon).", "r²SCAN DFPT electron–phonon coupling with its ground state, Boltzmann resistivity and Eliashberg equations (2 atoms, 1,458 k-points, 54-point q-mesh, 27,648-point fine k- and q-mesh): 2.2 min on 16 vCPUs (AMD EPYC).", "Together these used 37 vCPU-minutes."]}}